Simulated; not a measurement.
{"formula": "YC2", "space_group": "C2/m", "property": "phonon spectrum", "method": {"name": "harmonic phonons by finite displacements in r²SCAN", "program": "The DFT code for the forces and phonopy 4.13 for the interpolation, with our own scripts for the force constants and sums", "known_error": "In our tests on crystals that r²SCAN makes metals without moments, the entropy at 298 K was typically 2% from the measured one and at worst 13% too low (13 crystals), the highest optical frequency at Γ, without any longitudinal shift, typically 4% and at worst 14% (14), and the zone's boundary wasn't tested."}, "notes": ["The force constants are from frozen waves at 14 distinct wavevectors, on a superlattice that is at least 12 Å across. The softest waves were calculated again with more k-points.", "The electrons are smeared by 0.15 eV, which weakens any anomaly that comes from the Fermi surface.", "The sums over the modes are given whether or not the crystal survives to each temperature, and leave out anharmonicity, thermal expansion and the electrons' part.", "The k-points can move a metal's low modes far: in our tests a denser mesh raised one by half in one metal, and made a large imaginary one real in another.", "An instability that the Fermi surface causes between the calculated wavevectors could be missed, as could a weak one to a uniform strain.", "The Debye temperature is that of a Debye spectrum with the same mean frequency, and can lie far from the usual one, which rests on the sound waves.", "The dispersion's lines are in the reciprocal axes of the conventional cell, and run from Γ up to the wave that doubles the primitive cell. A point with * is interpolated, which is least sure for the lowest branches, and can make a real mode imaginary.", "Wavevectors q are in the reciprocal axes of the conventional cell."], "values": {"has_imaginary_modes": false, "highest_frequency_cm-1": 1774, "optical_frequencies_at_gamma_cm-1": [143, 156, 202, 212, 245, 330, 347, 362, 433, 436, 454, 490, 918, 1198, 1754], "frequencies_at_zone_boundary_cm-1": {"q = (0, 0, 1/2)": [31, 80, 125, 133, 161, 176, 206, 287, 347, 362, 364, 438, 438, 460, 494, 891, 1293, 1774], "q = (1, 0, 0)": [131, 160, 164, 179, 202, 213, 282, 299, 355, 363, 394, 448, 473, 486, 487, 892, 1239, 1747], "q = (1/2, 1/2, 0)": [132, 139, 145, 154, 189, 224, 253, 317, 358, 378, 415, 477, 482, 495, 518, 897, 1250, 1739], "q = (1/2, 1/2, 1/2)": [132, 137, 142, 150, 197, 223, 255, 299, 352, 398, 408, 471, 484, 487, 530, 905, 1248, 1748], "q = (1, 0, 1/2)": [132, 158, 166, 189, 201, 204, 297, 300, 348, 373, 376, 466, 470, 473, 497, 887, 1228, 1750]}, "dispersion_cm-1": {"(ζ, 0, 0)": {"ζ = 0": [0, 0, 0, 143, 156, 202, 212, 245, 330, 347, 361, 433, 436, 454, 490, 918, 1198, 1754], "ζ = 1/4*": [59, 72, 97, 154, 163, 197, 224, 287, 349, 350, 391, 434, 454, 463, 483, 904, 1232, 1752], "ζ = 1/2": [112, 128, 158, 171, 177, 184, 254, 312, 353, 373, 420, 444, 470, 483, 487, 891, 1259, 1752], "ζ = 3/4*": [146, 149, 157, 183, 194, 199, 284, 302, 356, 370, 411, 450, 472, 487, 488, 886, 1254, 1749], "ζ = 1": [131, 160, 164, 179, 202, 213, 282, 299, 355, 363, 394, 448, 473, 486, 487, 892, 1239, 1747]}, "(0, ζ, 0)": {"ζ = 0": [0, 0, 0, 143, 156, 202, 212, 245, 330, 347, 361, 433, 436, 454, 490, 918, 1198, 1754], "ζ = 1/4*": [36, 69, 108, 159, 163, 199, 242, 262, 339, 357, 370, 444, 451, 468, 500, 914, 1206, 1749], "ζ = 1/2": [84, 116, 165, 174, 188, 200, 279, 281, 352, 362, 382, 457, 476, 481, 519, 906, 1222, 1741], "ζ = 3/4*": [118, 150, 172, 177, 207, 208, 285, 295, 354, 365, 390, 453, 475, 482, 505, 899, 1234, 1743], "ζ = 1": [131, 160, 164, 179, 202, 213, 282, 299, 355, 363, 394, 448, 473, 486, 487, 892, 1239, 1747]}, "(0, 0, ζ)": {"ζ = 0": [0, 0, 0, 143, 156, 202, 212, 245, 330, 347, 361, 433, 436, 454, 490, 918, 1198, 1754], "ζ = 1/8*": [11, 25, 56, 141, 153, 193, 211, 263, 332, 347, 363, 433, 439, 452, 491, 911, 1214, 1757], "ζ = 1/4*": [21, 49, 105, 138, 146, 183, 209, 284, 340, 347, 365, 433, 447, 448, 492, 900, 1249, 1764], "ζ = 3/8*": [28, 70, 128, 135, 149, 178, 207, 288, 347, 353, 366, 435, 443, 456, 494, 893, 1281, 1771], "ζ = 1/2": [31, 80, 125, 133, 161, 176, 206, 287, 347, 362, 364, 438, 438, 460, 494, 891, 1293, 1774]}}, "density_of_states": {"bin_width_cm-1": 100, "percent_of_modes": [3, 27, 12, 17, 21, 3, 0, 0, 4, 2, 0, 0, 6, 0, 0, 0, 0, 6]}, "mean_frequency_cm-1": 468, "mean_frequency_by_element_cm-1": {"Y": 170, "C": 617}, "debye_temperature_of_the_mean_frequency_K": 898, "widest_gap_cm-1": 446, "branch_groups": [{"branches": 11, "range_cm-1": [0, 425], "kinetic_energy_percent": {"Y": 54, "C": 46}}, {"branches": 4, "range_cm-1": [433, 530], "kinetic_energy_percent": {"C": 98}}, {"branches": 1, "range_cm-1": [884, 918], "kinetic_energy_percent": {"C": 100}}, {"branches": 1, "range_cm-1": [1198, 1293], "kinetic_energy_percent": {"C": 100}}, {"branches": 1, "range_cm-1": [1739, 1774], "kinetic_energy_percent": {"C": 100}}], "zero_point_energy_meV_per_atom": 87.0, "vibrational_free_energy_meV_per_atom": {"50 K": 87, "100 K": 86, "200 K": 78, "298 K": 63, "600 K": -16, "1000 K": -173}, "vibrational_entropy_J_per_K_mol_atoms": {"50 K": 0.8, "100 K": 4.0, "200 K": 11.4, "298 K": 17.7, "600 K": 31.6, "1000 K": 43.2}, "isochoric_heat_capacity_J_per_K_mol_atoms": {"50 K": 2.3, "100 K": 7.2, "200 K": 14.2, "298 K": 17.6, "600 K": 21.8, "1000 K": 23.5}, "isochoric_specific_heat_at_298_K_J_per_g_K": 0.468, "mean_on_site_force_constant_N_per_m": {"Y": 173, "C": 405}, "rms_displacement_along_one_axis_at_298_K_Å": {"Y": 0.07, "C": 0.08}, "rms_displacement_along_one_axis_at_0_K_Å": {"Y": 0.036, "C": 0.058}, "rms_displacement_by_axis_at_298_K_Å": {"Y": {"a": 0.066, "b": 0.074, "c": 0.069}, "C": {"a": 0.078, "b": 0.09, "c": 0.073}}}, "measured": ["Measured on YC2 (I4/mmm): standard entropy 13 cal/(mol K) (298 K).", "Measured on YC2 (I4/mmm): standard entropy 18.1 J/(K·mol of atoms) (298 K)."], "structure": {"cell": {"a": 5.167, "b": 5.081, "c": 6.133, "beta": 100.17}, "sites": [["Y", "4i", 0.206, 0, 0.2999], ["C", "4i", 0.2867, 0, 0.6914], ["C", "4i", 0.4077, 0, 0.9105]], "relaxed_in": "r²SCAN", "starting_structure": "a calculated one from the Open Quantum Materials Database"}, "ground_state": {"method": "r²SCAN", "program": "dft", "energy_above_hull_meV_per_atom": 33, "magnetic_order": "none"}, "notes_on_the_results": {"notes": ["The zone's boundary is listed only where a wave doubles the cell. The softest mode there has 87% of its kinetic energy on Y and 13% on C, and moves the atoms mostly along b."]}, "run_times": {"this_property": ["r²SCAN single point (6 atoms, 1,280 k-points): 20 s on 4 vCPUs (Intel Xeon).", "r²SCAN single point, 113 runs: from 8 s (6 atoms, 1,280 k-points) to 86 s (24 atoms, 320 k-points) on 16 vCPUs, summing to 79 min.", "phonopy, phonon spectrum and thermal properties from given force constants (6 atoms): 2 s on 4 vCPUs (Intel Xeon).", "phonopy, phonon density of states from given force constants (6 atoms): 1 s on 4 vCPUs (Intel Xeon).", "phonopy, phonon dispersion from given force constants (6 atoms): 1 s on 4 vCPUs (Intel Xeon).", "Together these used 21 vCPU-hours."]}}